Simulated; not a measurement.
{"formula": "Sr2HfVO6", "space_group": "C2/m", "property": "altermagnetism and spin splitting", "method": {"name": "r²SCAN+U (U = 1 eV on V)", "program": "dft", "known_error": "Its classing of a given order agreed with a second analysis for all 137 antiferromagnets in our tests, so it is as sure as the calculated order and structure."}, "notes": ["In the calculated order, spins are opposed in all of the V–V pairs at 5.58 Å and in none at 5.62 Å. The real crystal's pattern can be another.", "The values leave out spin–orbit coupling.", "The remaining notes are on the crystal's structure and ground state.", "r²SCAN+U can choose the wrong magnetic order, or give one to a crystal that really has none.", "A U can give moments to a compound with one d electron that really has none, as it does the metal SrVO₃, and VO₂, whose ions really pair.", "With a U, an order of the d orbitals can distort a crystal far more than it really does."], "structure": {"cell": {"a": 7.81, "b": 8.077, "c": 5.577, "beta": 134.39}, "sites": [["Sr", "4g", 0, 0.2492, 0], ["Hf", "2c", 0, 0, 0.5], ["V", "2d", 0, 0.5, 0.5], ["O", "4h", 0, 0.2549, 0.5], ["O", "4i", 0.2183, 0, 0.0108], ["O", "4i", 0.3004, 0, 0.5739]], "relaxed_in": "r²SCAN+U (U = 1 eV on V)", "starting_structure": "a calculated one from the Materials Project"}, "values": {"is_altermagnet": false, "largest_spin_moment_within_a_sphere_μB": 0.78}, "ground_state": {"method": "r²SCAN+U", "program": "dft", "energy_above_hull_meV_per_atom": 22, "magnetic_order": "antiferromagnetic"}, "notes_on_the_results": {"notes": ["It isn't an altermagnet, since a translation takes one spin's atoms to the other's, which makes the two spins' bands the same at every k-point. None of the orders that were searched is one.", "The remaining notes are on the crystal's structure and ground state.", "The crystal's relaxation began in space group Fm-3m with 10 atoms in the primitive cell, and didn't keep that symmetry."]}}